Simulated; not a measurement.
{"formula": "CuFe2F8·2H2O", "space_group": "C2/c", "property": "relaxed structure and formation energy", "method": {"name": "r²SCAN+U (U = 2.5 eV on Fe)", "program": "dft", "known_error": "On oxides and halides with a U in our tests, it missed measured formation enthalpies by 0.03 eV per atom and volumes by 1% on average. Its competing phases and elements may have used any of our builds. Put on one zero, their energies agreed within 0.13 meV per atom in nine of ten, but about one magnetic run in fifty ended in another state."}, "notes": ["The hull is built from a list of measured and predicted phases of these elements, in the same method. Most of those were relaxed by a learned potential and then loosely by DFT, which in a few left the potential's cell as it was.", "The energies of the metals with a U, and of O₂, F₂ and Cl₂, each have a shift that is fitted to measured formation enthalpies.", "In our tests on fluorides of Cr and Co, the method favoured the metal's higher valence by about 0.2 eV per metal atom, which bears on the energy above the hull.", "The formation energy leaves out zero-point energy, which matters with so much hydrogen.", "A label such as H1 counts that element's sites, in the structure's order.", "Our list of phases has no other structure of this formula, so none was compared.", "r²SCAN binds monovalent Cu in oxides too weakly against divalent Cu and the metal, by about 0.1 eV for each Cu atom in our test against measurement. So it makes Cu₂O unstable against CuO and Cu, though the real one is stable.", "r²SCAN+U can choose the wrong magnetic order, or give one to a crystal that really has none."], "caution": "Some of these results are doubtful; see the notes after them.", "values": {"formation_energy_eV_per_atom": -1.967, "energy_above_hull_meV_per_atom": 0, "band_gap_eV": 2.23, "gap_is_direct": false, "least_direct_gap_eV": 2.27, "density_g_per_cm3": 3.28, "volume_Å3_per_atom": 10.82, "magnetic_order": "antiferromagnetic", "kind_of_order_is_decided_in_this_method": true, "net_moment_μB_per_formula_unit": 0.0, "dimensions_of_bonding": 3, "is_polar": false, "nearest_neighbours_Å": {"O–H": 0.98, "H–F": 1.75, "Cu–F": 1.89, "Fe–F": 1.91}, "neighbours": {"Cu": "4 F (2 at 1.89 and 2 at 2.60 Å) and 2 O at 1.92 Å [CuF₂O₂ square]", "Fe": "6 F (1 at 1.91, 4 at 1.93 and 1 at 1.94 Å) [FeF₆ octahedron]", "O": "2 H at 0.98 Å (109° apart) and 1 Cu at 1.92 Å", "H1": "1 O at 0.98 Å, facing 1 F at 1.75 Å (O–H···F 168°)", "H2": "1 O at 0.98 Å, facing 1 F at 1.77 Å (O–H···F 167°)", "F1, F2 and F3": "2 Fe at 1.93 to 1.94 Å (153 to 155° apart)", "F4": "1 Cu at 1.89 Å and 1 Fe at 1.93 Å (Cu–F–Fe 140°)", "F5": "2 H at 1.75 and 1.77 Å (bonded to other atoms), 1 Fe at 1.91 Å and 1 Cu at 2.60 Å (Fe–F–Cu 122°)"}, "shortest_distances_of_other_pairs_Å": {"Cu–Fe": 3.59, "Fe–Fe": 3.76}, "lowest_mixture_of_other_formulas": [{"formula": "CuF2·2H2O", "space_group": "C2/m", "share_of_atoms": 0.529, "formation_energy_eV_per_atom": -1.364, "structure_is_from": "the Materials Project"}, {"formula": "FeF3", "space_group": "R-3c", "share_of_atoms": 0.471, "formation_energy_eV_per_atom": -2.638, "structure_is_from": "the Materials Project"}], "energy_above_that_mixture_meV_per_atom": -4}, "measured": ["Measured at an unlisted temperature: a = 7.541 Å, b = 7.501 Å, c = 13.027 Å and β = 90.52° (Acta Crystallographica C 46, 13, 1990; COD 1000252). The relaxed volume is 0.2% smaller. In the measured cell, the relaxed fractional coordinates put every atom within 0.20 Å of its measured place.", "Measured: volume 10.84 Å³/atom (diffraction)."], "structure": {"cell": {"a": 7.521, "b": 7.523, "c": 13.001, "beta": 90.26}, "sites": [["Cu", "4c", 0.25, 0.25, 0], ["Fe", "8f", 0.2497, 0.0578, 0.2529], ["O", "8f", 0.0041, 0.2646, 0.4914], ["H", "8f", 0.0782, 0.1753, 0.4578], ["H", "8f", 0.0788, 0.3373, 0.5364], ["F", "4e", 0, 0.1175, 0.25], ["F", "4e", 0, 0.5026, 0.25], ["F", "8f", 0.1923, 0.1909, 0.7417], ["F", "8f", 0.2499, 0.4255, 0.8956], ["F", "8f", 0.246, 0.0495, 0.4]], "relaxed_in": "r²SCAN+U (U = 2.5 eV on Fe)", "before_relaxation": {"source": "a measured one from the Crystallography Open Database", "space_group": "C2/c", "cell": {"a": 7.541, "b": 7.501, "c": 13.027, "beta": 90.52}, "sites": [["Cu", "4c", 0.25, 0.25, 0], ["Fe", "8f", 0.25, 0.0449, 0.2526], ["O", "8f", 0.0066, 0.25, 0.4986], ["H", "8f", 0.073, 0.166, 0.458], ["H", "8f", 0.08, 0.33, 0.539], ["F", "4e", 0, 0.0987, 0.25], ["F", "4e", 0, 0.4946, 0.25], ["F", "8f", 0.1984, 0.2036, 0.732], ["F", "8f", 0.2464, 0.4248, 0.8935], ["F", "8f", 0.247, 0.0243, 0.3977]]}}, "notes_on_the_results": {"notes": ["DFT reaches this structure both by itself and after a learned potential has taken the relaxation's first steps. No distortion of lower symmetry was looked for, except any that an order of spins or orbitals brings, so the crystal may be unstable against one.", "Through its 2 O and 4 F, Cu shares corners with 4 Fe. Through its 6 F, Fe shares corners with 2 Cu and 4 Fe (Fe–F–Fe 153 to 155°).", "The formation energy is relative to fcc Cu, Fe's fitted energy, O₂'s fitted energy, H₂ molecules and F₂'s fitted energy.", "The relaxed crystal is itself among the listed phases, one from the Materials Project, and the Materials Project or the COD lists a sample in its space group.", "Occupations of the d shells' natural orbitals, out of 1 for each spin, with U = 2.5 eV on Fe: Fe, majority 0.99 × 5 and minority 0.21, 0.19, 0.08 × 3.", "The band gap is indirect, from the zone-boundary point k = (0.5, 0.5, −0.5) to the zone-boundary point k = (1, 0, −0.5). The least direct gap lies at the zone-boundary point k = (0, 1, 0). Here k is in the reciprocal axes of the conventional cell.", "The crystal has moments on Cu, which has no U, and in our tests on such compounds the gap in r²SCAN+U was typically a third of HSE06's."]}, "run_times": {"relaxation_and_ground_state": ["The learned potential PET-OMat, first guess at the structure, which DFT may not use (34 atoms): 15 s on 4 vCPUs (AMD EPYC).", "r²SCAN+U single point, 18 runs (spin-polarised): from 7 s (34 atoms, 32 k-points, light settings) to 34 s (34 atoms, 100 k-points) on 16 vCPUs, summing to 6.0 min.", "r²SCAN+U single point (34 atoms, 30 k-points, light settings): 19 s on 4 vCPUs (AMD EPYC).", "r²SCAN+U relaxation, 5 runs (34 atoms, spin-polarised): from 25 s (16 k-points, 6 steps) to 56 s (30 k-points, 7 steps) on 16 vCPUs, summing to 3.8 min.", "r²SCAN+U single point (34 atoms, 30 k-points, spin-polarised): 2.3 min on 16 vCPUs (AMD EPYC).", "r²SCAN+U single point, 3 runs (34 atoms, spin-polarised): from 11 s (30 k-points, light settings) to 37 s (100 k-points) on 16 vCPUs (AMD EPYC), summing to 60 s.", "r²SCAN+U relaxation (34 atoms, 30 k-points, spin-polarised, 6 steps): 29 s on 16 vCPUs (AMD EPYC).", "r²SCAN+U single point with band energies, 2 runs (34 atoms, 100 k-points, spin-polarised): 39 s (bands at 37 k-points) and 56 s (bands at 79 k-points) on 16 vCPUs (AMD EPYC).", "Together these used 4.1 vCPU-hours."]}}